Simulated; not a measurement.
{"formula": "V5Cr4Ru", "space_group": "P4/mmm", "property": "magnetic ground state among collinear orders", "method": {"name": "r²SCAN", "program": "dft", "known_error": "On metals of V to Ni other than oxides and halides in our tests, it told rightly whether a magnet has a net moment or is an antiferromagnet in 82 of 96, made strong magnets' net moments 14% too large on average, and gave moments to 13 of 22 that have no magnetic order. Its competing phases and elements may have used any of our builds. Put on one zero, their energies agreed within 0.13 meV per atom in nine of ten, but about one magnetic run in fifty ended in another state."}, "notes": ["The moments are spins alone, and a site's is that within a sphere whose radius is about 0.4 of its atom's shortest bond.", "A label such as V1 counts that element's sites, in the structure's order.", "Moments that are too large can reverse the polarisation's sign, as they do in iron.", "r²SCAN puts the magnetic metals Cr, Fe and Co too low in energy beside many of their compounds, so one that has been made can seem unstable, most of all where that element is among its competing phases.", "In our tests r²SCAN made most magnetic metals' net moments too large, a few by over half. A weak moment can be several times too large, and even a large one may not be real."], "caution": "Some of these results are doubtful; see the notes after them.", "structure": {"cell": {"a": 2.946, "c": 14.745}, "sites": [["V", "1a", 0, 0, 0], ["V", "2g", 0, 0, 0.199], ["V", "2g", 0, 0, 0.3958], ["Cr", "2h", 0.5, 0.5, 0.0999], ["Cr", "2h", 0.5, 0.5, 0.2992], ["Ru", "1d", 0.5, 0.5, 0.5]], "relaxed_in": "r²SCAN", "starting_structure": "a calculated one from the Open Quantum Materials Database"}, "values": {"magnetic_order": "ferrimagnetic", "kind_of_order_is_decided_in_this_method": false, "net_moment_μB_per_formula_unit": 1.97, "magnetisation_T": 0.18, "site_moments_μB": {"V1": -0.98, "V2": -1.03, "V3": -0.69, "Cr1": 1.67, "Cr2": 1.48, "Ru": 0.3}, "spin_polarisation_at_fermi_level_percent": -63, "list_of_orders": [{"order": "the ground state's order (spins opposed in all of the Cr2–V3 pairs at 2.52 Å, all of the Cr1–V2 pairs at 2.54 Å, all of the Cr1–V1 pairs at 2.55 Å, all of the Cr2–V2 pairs at 2.55 Å, none of the Cr1–Cr2 pairs at 2.94 Å and none of the V3–V3 pairs at 3.07 Å)", "energy_meV_per_magnetic_atom": 0}, {"order": "spins opposed in all of the Cr2–V3 pairs at 2.52 Å, all of the Cr1–V2 pairs at 2.54 Å, all of the Cr1–V1 pairs at 2.55 Å, all of the Cr2–V2 pairs at 2.55 Å, none of the Cr1–Cr2 pairs at 2.94 Å and all of the V3–V3 pairs at 3.07 Å", "energy_meV_per_magnetic_atom": 3.7}, {"order": "spins opposed in all of the Cr2–V3 pairs at 2.52 Å, all of the Cr1–V2 pairs at 2.54 Å, all of the Cr2–V2 pairs at 2.55 Å, none of the Cr1–Cr2 pairs at 2.94 Å and all of the V3–V3 pairs at 3.07 Å (0.5 to 1.0 μB on only 4/5 of the V)", "energy_meV_per_magnetic_atom": 10.2}]}, "ground_state": {"method": "r²SCAN", "program": "dft", "energy_above_hull_meV_per_atom": 53}, "notes_on_the_results": {"notes": ["By their coarse meshes of k-points, the list's energies can be several meV off.", "The polarisation is averaged over about 0.1 eV, and is negative since it favours the minority spin.", "The magnetic order is undecided, since the lowest states are too close to rank with confidence. One of them has opposed spins and no net moment, and the values are for another. Spins are opposed in all of the Cr2–V3 pairs at 2.52 Å and in all of the Cr1–V2 pairs at 2.54 Å.", "This is the lowest state found from 84 collinear starts. The list's distances and energies, per V or Cr atom, are from rougher runs with fewer k-points, on the structure relaxed from parallel spins. Some spins of a parallel start turned over by themselves, so there is no relaxed parallel state to compare with. The list leaves out further states, from +15.3 up."]}}